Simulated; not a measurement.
{"formula": "Hf2NiPt9", "space_group": "P4/mmm", "property": "altermagnetism and spin splitting", "method": {"name": "r²SCAN", "program": "dft", "known_error": "Its classing of a given order agreed with a second analysis for all 137 antiferromagnets in our tests, so it is as sure as the calculated order and structure."}, "notes": ["In the calculated order, spins are opposed in half of the Ni–Ni pairs at 3.96 Å and in all at 5.61 Å. The real crystal's pattern can be another.", "The values leave out spin–orbit coupling.", "The remaining notes are on the crystal's structure and ground state.", "r²SCAN can give a metal moments that are too large, or that the real one lacks, and can choose the wrong order."], "structure": {"cell": {"a": 3.964, "c": 11.879}, "sites": [["Hf", "2g", 0, 0, 0.3258], ["Ni", "1a", 0, 0, 0], ["Pt", "1c", 0.5, 0.5, 0], ["Pt", "2e", 0, 0.5, 0.5], ["Pt", "2h", 0.5, 0.5, 0.3315], ["Pt", "4i", 0, 0.5, 0.1622]], "relaxed_in": "r²SCAN", "starting_structure": "a calculated one from the Alexandria database"}, "values": {"is_altermagnet": false, "largest_spin_moment_within_a_sphere_μB": 1.34}, "ground_state": {"method": "r²SCAN", "program": "dft", "energy_above_hull_meV_per_atom": 9, "magnetic_order": "antiferromagnetic"}, "notes_on_the_results": {"notes": ["It isn't an altermagnet, since a translation takes one spin's atoms to the other's, which makes the two spins' bands the same at every k-point. None of the orders that were searched is one."]}}